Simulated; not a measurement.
{"formula": "Nb12WO33", "space_group": "C2", "property": "electronic permittivity and Born charges", "method": {"name": "HSE06 perturbation theory, with the ions held, on the structure from r²SCAN", "program": "dft", "known_error": "In our tests of HSE06 on 19 crystals without moments, the electronic permittivity was typically 2% from the measured one, and at worst 35% too low."}, "notes": ["The indices and the reflectance, at normal incidence, hold well below the gap and above the vibrations, and the polarisability is by Clausius and Mossotti's relation. A single permittivity is a mean over directions, and the single index and the reflectance follow from the mean electronic permittivity. The principal indices are listed lowest first, and the birefringence is their spread.", "Tensors have x along a and y in the plane of a and b, and a Born tensor is that of the atom at its site's listed position, with a row for each direction of the field. An element's sites are numbered in the structure's order.", "The structure's stability wasn't tested in HSE06.", "The values leave out spin–orbit coupling.", "The remaining notes are on the crystal's structure and ground state.", "The gap in r²SCAN is typically 20 to 30% too narrow, by our tests."], "values": {"electronic_permittivity": 4.65, "refractive_index": 2.16, "principal_refractive_indices": [2.144, 2.151, 2.175], "birefringence": 0.031, "reflectance_below_the_gap": 0.134, "electronic_polarisability_Å3_per_formula_unit": 83.6, "electronic_permittivity_tensor": [[4.64, 0, 0.04], [0, 4.6, 0], [0.04, 0, 4.71]], "born_charges_e": [{"site": "Nb1", "mean": 7.6, "tensor": [[7.29, 0.07, 0.89], [-0.11, 7.15, -0.09], [0.91, -0.01, 8.36]]}, {"site": "Nb2", "mean": 8.53, "tensor": [[8.33, -0.1, -0.22], [-0.04, 9.14, -0.15], [0.13, -0.42, 8.13]]}, {"site": "Nb3", "mean": 7.04, "tensor": [[6.47, -0.18, -0.36], [0.21, 6.75, 0.29], [-0.23, -0.04, 7.89]]}, {"site": "Nb4", "mean": 7.24, "tensor": [[7.99, 0.05, 0.15], [-0.29, 7.02, 0.2], [0.26, -0.23, 6.72]]}, {"site": "Nb5", "mean": 7.56, "tensor": [[7.07, 0.03, 0.29], [0.02, 7.17, -0.02], [0.77, -0.01, 8.44]]}, {"site": "Nb6", "mean": 7.42, "tensor": [[8.21, -0.01, -0.87], [0.07, 7.04, -0.16], [-0.77, 0.02, 7.01]]}, {"site": "W", "mean": 4.96, "tensor": [[5.26, 0, 0.92], [0, 4.35, 0], [-0.98, 0, 5.27]]}, {"site": "O1", "mean": -3.05, "tensor": [[-2.02, 0, -1.81], [0, -1.08, 0], [-1.86, 0, -6.04]]}, {"site": "O2", "mean": -2.82, "tensor": [[-5.68, 0.2, 1.7], [0.1, -0.96, -0.09], [1.57, -0.08, -1.83]]}, {"site": "O3", "mean": -2.2, "tensor": [[-0.9, -0.13, -0.68], [0.01, -1.5, -0.88], [-0.34, -1.24, -4.19]]}, {"site": "O4", "mean": -2.93, "tensor": [[-2.04, 0.05, -2.2], [-0.06, -1.01, -0.18], [-1.96, 0.08, -5.75]]}, {"site": "O5", "mean": -3.11, "tensor": [[-2.34, -0.03, 0.27], [0.03, -5.53, -0.02], [0.32, 0.02, -1.47]]}, {"site": "O6", "mean": -2.23, "tensor": [[-4.22, 1.24, 0.39], [0.89, -1.52, 0], [0.75, -0.15, -0.95]]}, {"site": "O7", "mean": -3.24, "tensor": [[-1.31, 0.08, 0.05], [0.05, -7.15, 0.17], [-0.01, 0.32, -1.25]]}, {"site": "O8", "mean": -3.04, "tensor": [[-2.44, 0.12, 0.32], [0.06, -5.24, -0.03], [0.32, 0.05, -1.43]]}, {"site": "O9", "mean": -3.11, "tensor": [[-1.8, 0.01, -1.92], [0.02, -1.24, 0.03], [-2.04, 0.02, -6.3]]}, {"site": "O10", "mean": -2.88, "tensor": [[-5.82, -0.2, 1.87], [-0.14, -0.96, 0.03], [1.61, 0.06, -1.86]]}, {"site": "O11", "mean": -3.11, "tensor": [[-1.43, -0.05, -0.25], [0.04, -5.47, 0.09], [-0.27, 0.16, -2.42]]}, {"site": "O12", "mean": -2.67, "tensor": [[-1.78, -0.03, -1.36], [-0.03, -0.92, -0.12], [-1.58, -0.1, -5.3]]}, {"site": "O13", "mean": -2.91, "tensor": [[-5.65, 0.08, 1.95], [-0.19, -1.02, 0.05], [2.23, -0.05, -2.06]]}, {"site": "O14", "mean": -2.96, "tensor": [[-6.07, -0.06, 1.86], [0.05, -1.19, -0.04], [1.61, 0.01, -1.64]]}, {"site": "O15", "mean": -2.88, "tensor": [[-1.58, 0.02, -1.44], [-0.02, -1.16, -0.04], [-1.79, 0.07, -5.88]]}, {"site": "O16", "mean": -3.13, "tensor": [[-2.43, 0.01, 0.28], [0.02, -5.56, 0], [0.16, 0, -1.4]]}, {"site": "O17", "mean": -3.12, "tensor": [[-1.47, -0.01, -0.27], [0.02, -5.47, 0.02], [-0.24, -0.03, -2.43]]}]}, "structure": {"cell": {"a": 22.432, "b": 3.822, "c": 17.837, "beta": 123.4}, "sites": [["Nb", "4c", 0.035, 0.0085, 0.2867], ["Nb", "4c", 0.0828, -0.0323, 0.619], ["Nb", "4c", 0.1311, 0.5122, 0.2324], ["Nb", "4c", 0.1333, 0.9962, 0.9543], ["Nb", "4c", 0.2011, 0.0061, 0.5262], ["Nb", "4c", 0.248, 0.5003, 0.1375], ["W", "2a", 0, 0.2537, 0], ["O", "2b", 0, -0.0071, 0.5], ["O", "4c", 0.0241, 0.0035, 0.6735], ["O", "4c", 0.0338, 0.5079, 0.0986], ["O", "4c", 0.0496, 0.0037, 0.8442], ["O", "4c", 0.0496, 0.5077, 0.2708], ["O", "4c", 0.072, 1.0018, 0.0137], ["O", "4c", 0.0903, 0.494, 0.6313], ["O", "4c", 0.1055, 0.0087, 0.2316], ["O", "4c", 0.1223, 0.007, 0.4038], ["O", "4c", 0.1479, 0.0019, 0.5749], ["O", "4c", 0.1494, 0.5006, 0.9908], ["O", "4c", 0.1748, -0.0022, 0.7504], ["O", "4c", 0.1793, 0.5054, 0.1763], ["O", "4c", 0.1969, 0.0029, 0.9189], ["O", "4c", 0.2067, 0.5074, 0.349], ["O", "4c", 0.2218, 0.5063, 0.5195], ["O", "4c", 0.2243, 1.0013, 0.1029]], "relaxed_in": "r²SCAN", "starting_structure": "a calculated one from the Materials Project"}, "ground_state": {"method": "r²SCAN", "program": "dft", "energy_above_hull_meV_per_atom": 0, "magnetic_order": "none"}, "run_times": {"this_property": ["HSE06 single point (46 atoms, 12 k-points): 86 s on 16 vCPUs (AMD EPYC).", "HSE06 DFPT permittivity and Born charges with their ground state (46 atoms, 12 k-points): 27 min on 32 vCPUs (AMD EPYC).", "Together these used 15 vCPU-hours."]}}